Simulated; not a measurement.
{"material": "amorphous SiO₂/largely crystalline HfO₂ with an oxide layer of 75% Na and 25% Tb", "family": "dipole layers between amorphous silica and largely crystalline hafnia", "design": {"dopant": "Na", "codopant": "Tb", "share": 25}, "added_cations_1e14_per_cm2": {"Na": 5.44, "Tb": 1.81}, "method": "Learned potentials made this structure. NEP89 quenched the two films, and PET-MAD relaxed them, and then, with every mass set to 25 u, melted the middle of the stack at 5000 K, held it at 3200 K for 4.5 ps, cooled it to 1400 K in 9 ps and then to 100 K, and relaxed it. r²SCAN in our DFT code at 500 eV (PAW, Γ point, dipole correction) then relaxed it for up to 12 steps, towards 0.12 eV/Å. Atoms tagged 0 stayed where the potentials put them, and those tagged 2 moved as one body. The undoped stacks' and crystalline oxides' values were calculated beforehand in our DFT code, with the same PAW files. A threshold shift is the vacuum step of a blank, which is the same stack with a layer of HfO₂, less this stack's. The learned potential is poor for open 4f shells, so it melted Y in place of Tb, and only the DFT relaxation tells the two apart. There Tb is trivalent, with its 4f electrons held in the core, so their levels are left out of the gap.", "check_against_measurements": "This method missed its check: for six elements, differences between mean shifts were 0.32 V off, where 0.25 was allowed and predicting no change gives 0.44. That supports a large change's direction, and not its size. The other quantities are unchecked. No measured shift was compared for Na. No measured shift was compared for Tb.", "limits": "There is no silicon channel, gate metal or fixed charge, and the layer was put at the interface by hand. The potentials have no explicit long-range electrostatics. PET-MAD's energies favour large dipoles more than r²SCAN's do, so it probably exaggerates differences between layers. The slab's free faces can set its gap. The melt's height is fixed by an assumed volume for each oxide, which the added thickness mostly repeats.", "note": "This is one small glass. Its step scatters from glass to glass by 0.6 to 1.2 V, depending on the layer, so only the mean of many is a prediction. A state's shares are as our DFT code divides it among the atoms, and another division would give other shares.", "caution": "Some of these results are doubtful; see the notes after them.", "zero_of_the_shifts": "The blank only adds HfO₂ to HfO₂, which should shift nothing, yet its vacuum step lies 0.26 ± 0.05 V from that of the stack with no layer, for an unknown cause. So the zero of these shifts is unsure by about that much, and those from the blank were mostly more negative than the measured ones.", "threshold_shift_of_all_cells_V": {"mean": -1.317, "standard_error": 0.083, "cells": 126, "mean_from_the_stack_with_no_layer": -1.059}, "r2SCAN": {"vacuum_step_hafnia_less_silica_eV": 0.284, "slab_gap_eV": 4.074, "highest_filled_state_shares": {"O": 0.95, "Si": 0.0, "Hf": 0.04, "Tb": 0.0, "Na": 0.0}, "lowest_empty_state_shares": {"O": 0.62, "Si": 0.17, "Hf": 0.03, "Tb": 0.07, "Na": 0.11}, "threshold_shift_V": -1.873, "largest_force_left_eV_per_angstrom": 0.206, "dopants": {"Na": {"effective_coordination_number": 3.91, "oxygen_bond_angstrom": 2.317, "share_of_its_oxygens_on_Si": 0.7, "share_of_its_oxygens_on_Hf": 0.43}, "Tb": {"effective_coordination_number": 5.53, "oxygen_bond_angstrom": 2.287, "share_of_its_oxygens_on_Si": 0.27, "share_of_its_oxygens_on_Hf": 0.82}}, "Si_O_Si_bridges": 43, "oxygens_on_one_Si": 10, "O_O_bonds": 0}, "structure_from_the_learned_potentials": {"cell_angstrom": [10.5, 10.5, 28.0], "elements": "O Si O O Si O O O O O O O Si Si O O Si Si O O Si O O O O O O Si Si O Si Si O Si Si Si O Si O O O Si Si O O O O O Si Si O O Si Si O O O O O O Si O O O O Si O O O O Si O O O O Hf O O Hf O O O O O O O Hf O O O O O O Hf O O O O Hf O O O Hf Hf O O Hf Hf O O O O O O O O Hf O Hf O Hf Hf O Hf O Hf O Hf O Hf Hf O Hf O O Hf O Hf Hf O O Hf O Hf O Tb O O Na Na Na Na O Tb O O Na Na", "tags": "11101010001001110000010010011111101100010101111100010010000101001011001012222211221111222121212211221211112221111112122212222121211121212221121111111111111111", "positions_angstrom": [[6.45, 5.712, 12.06], [3.66, 0.557, 13.395], [8.103, 3.432, 11.217], [10.174, 3.996, 5.114], [4.592, 2.136, 10.93], [6.128, 1.006, 5.592], [3.538, 2.744, 9.859], [4.032, 7.667, 8.215], [0.287, 7.834, 7.43], [8.171, 8.088, 7.779], [5.577, 1.253, 10.047], [9.475, 1.37, 5.505], [5.433, 10.312, 6.486], [3.434, 4.352, 9.467], [9.958, 8.434, 9.735], [0.979, 10.364, 10.831], [9.619, 8.668, 8.18], [2.504, 10.096, 6.748], [2.319, 4.42, 5.492], [2.261, 8.677, 5.946], [0.765, 8.012, 5.885], [7.177, 7.001, 9.919], [1.303, 0.606, 6.375], [10.314, 9.224, 5.275], [0.495, 8.178, 12.192], [5.412, 8.695, 6.169], [7.575, 3.194, 5.416], [3.366, 6.49, 13.271], [4.738, 8.693, 11.785], [4.777, 5.077, 10.1], [7.235, 7.037, 11.557], [8.517, 1.797, 11.18], [10.191, 4.353, 9.72], [4.936, 7.294, 6.911], [5.201, 4.816, 11.663], [9.678, 3.885, 11.198], [6.409, 2.52, 7.718], [6.594, 1.3, 8.779], [6.242, 6.45, 7.358], [10.166, 2.285, 11.204], [8.523, 5.543, 8.338], [0.745, 8.837, 10.743], [10.264, 0.127, 6.159], [8.01, 1.269, 9.665], [3.77, 7.44, 12.012], [2.012, 8.018, 10.013], [8.578, 7.11, 12.391], [6.317, 8.352, 11.924], [9.132, 2.937, 5.822], [0.816, 5.0, 5.746], [6.099, 10.469, 7.969], [2.174, 4.884, 10.2], [6.217, 2.586, 6.093], [9.75, 4.507, 8.212], [4.566, 9.771, 12.968], [9.269, 3.171, 7.426], [0.504, 5.069, 7.344], [4.152, 6.164, 6.035], [0.719, 6.55, 5.182], [4.336, 9.246, 10.308], [3.755, 4.588, 6.265], [4.05, 5.053, 12.811], [2.544, 9.824, 8.34], [3.454, 4.271, 7.829], [2.15, 0.376, 13.861], [7.463, 6.754, 8.351], [5.46, 3.223, 11.744], [8.32, 1.019, 12.564], [3.888, 0.28, 6.345], [4.923, 3.544, 5.767], [3.266, 8.674, 9.247], [9.679, 10.195, 7.622], [0.61, 9.109, 18.316], [2.64, 2.408, 20.866], [10.415, 2.399, 21.061], [4.045, 7.649, 21.356], [2.673, 0.651, 22.817], [7.924, 0.651, 22.817], [10.29, 4.142, 17.305], [10.341, 7.371, 15.228], [10.408, 5.896, 21.065], [7.918, 4.15, 22.832], [4.346, 6.098, 17.177], [9.142, 2.272, 17.311], [3.646, 1.445, 12.025], [10.219, 4.821, 12.348], [9.291, 4.146, 21.356], [2.668, 4.148, 22.827], [0.234, 0.644, 22.876], [1.561, 0.844, 18.108], [2.632, 5.894, 20.869], [6.762, 4.064, 18.351], [7.882, 5.894, 20.871], [7.74, 5.865, 18.75], [7.891, 2.41, 20.871], [10.415, 9.394, 21.057], [9.187, 4.08, 19.216], [3.689, 7.785, 19.274], [1.382, 2.399, 22.448], [7.921, 7.647, 22.822], [4.022, 7.194, 14.55], [5.48, 7.654, 22.886], [4.213, 7.908, 16.341], [10.143, 0.305, 17.59], [1.598, 3.217, 17.343], [0.934, 5.787, 18.014], [4.044, 4.15, 21.356], [6.633, 2.402, 22.453], [5.161, 9.399, 21.064], [8.878, 9.234, 17.164], [9.052, 0.609, 19.278], [2.297, 7.723, 17.184], [9.066, 7.6, 19.231], [3.671, 4.215, 19.195], [6.653, 0.622, 18.278], [0.23, 7.647, 22.881], [10.368, 6.702, 13.358], [5.484, 0.65, 22.879], [9.296, 7.645, 21.353], [5.477, 4.15, 22.885], [7.624, 9.15, 18.712], [4.05, 0.652, 21.352], [2.669, 7.647, 22.824], [6.628, 5.899, 22.456], [5.166, 2.403, 21.063], [7.75, 2.382, 18.774], [5.158, 5.902, 21.07], [2.578, 9.474, 18.627], [2.639, 9.398, 20.868], [2.906, 6.061, 18.549], [10.434, 7.461, 17.23], [3.786, 0.591, 19.313], [1.381, 9.394, 22.448], [4.36, 1.177, 14.71], [7.891, 9.397, 20.869], [2.923, 2.384, 18.702], [0.227, 4.146, 22.882], [9.301, 0.646, 21.351], [6.631, 9.399, 22.45], [4.143, 2.114, 17.138], [5.827, 9.146, 16.158], [1.377, 5.894, 22.452], [6.999, 1.414, 15.537], [5.501, 0.597, 16.512], [6.588, 7.499, 18.506], [2.301, 1.232, 15.886], [8.992, 5.901, 17.211], [9.936, 3.932, 15.389], [6.881, 9.98, 13.752], [1.938, 4.112, 12.344], [5.16, 4.106, 16.81], [0.968, 6.325, 9.259], [0.045, 0.767, 15.639], [8.923, 2.107, 14.954], [3.491, 9.938, 16.811], [1.826, 6.135, 13.448], [0.214, 0.007, 12.942], [1.457, 1.639, 9.817]]}, "structure_after_r2SCAN": {"cell_angstrom": [10.5, 10.5, 28.0], "elements": "O Si O O Si O O O O O O O Si Si O O Si Si O O Si O O O O O O Si Si O Si Si O Si Si Si O Si O O O Si Si O O O O O Si Si O O Si Si O O O O O O Si O O O O Si O O O O Si O O O O Hf O O Hf O O O O O O O Hf O O O O O O Hf O O O O Hf O O O Hf Hf O O Hf Hf O O O O O O O O Hf O Hf O Hf Hf O Hf O Hf O Hf O Hf Hf O Hf O O Hf O Hf Hf O O Hf O Hf O Tb O O Na Na Na Na O Tb O O Na Na", "tags": "11101010001001110000010010011111101100010101111100010010000101001011001012222211221111222121212211221211112221111112122212222121211121212221121111111111111111", "positions_angstrom": [[6.377, 5.568, 12.048], [3.278, 0.418, 13.112], [8.072, 3.373, 11.148], [10.174, 3.996, 5.114], [4.576, 1.987, 10.875], [6.128, 1.006, 5.592], [3.781, 2.548, 9.582], [4.032, 7.667, 8.215], [0.287, 7.834, 7.43], [8.171, 8.088, 7.779], [5.759, 1.18, 10.174], [9.475, 1.37, 5.505], [5.433, 10.312, 6.486], [3.449, 4.148, 9.446], [9.892, 8.327, 9.719], [0.789, 10.31, 10.721], [9.619, 8.668, 8.18], [2.504, 10.096, 6.748], [2.319, 4.42, 5.492], [2.261, 8.677, 5.946], [0.765, 8.012, 5.885], [7.024, 6.964, 9.884], [1.303, 0.606, 6.375], [10.314, 9.224, 5.275], [0.457, 8.05, 12.092], [5.412, 8.695, 6.169], [7.575, 3.194, 5.416], [3.289, 6.497, 13.387], [4.635, 8.618, 11.832], [4.659, 4.998, 10.174], [7.105, 6.919, 11.511], [8.502, 1.738, 11.011], [10.164, 4.351, 9.716], [4.936, 7.294, 6.911], [5.065, 4.726, 11.737], [9.659, 3.81, 11.161], [6.409, 2.52, 7.718], [6.594, 1.3, 8.779], [6.242, 6.45, 7.358], [10.131, 2.221, 11.132], [8.523, 5.543, 8.338], [0.681, 8.774, 10.676], [10.264, 0.127, 6.159], [8.088, 1.269, 9.478], [3.616, 7.395, 12.058], [1.975, 7.979, 9.955], [8.52, 6.974, 12.196], [6.187, 8.19, 12.015], [9.132, 2.937, 5.822], [0.816, 5.0, 5.746], [6.099, 10.469, 7.969], [2.13, 4.402, 10.25], [6.217, 2.586, 6.093], [9.75, 4.507, 8.212], [4.415, 9.754, 12.956], [9.269, 3.171, 7.426], [0.504, 5.069, 7.344], [4.152, 6.164, 6.035], [0.719, 6.55, 5.182], [4.299, 9.179, 10.337], [3.755, 4.588, 6.265], [3.976, 5.041, 12.925], [2.544, 9.824, 8.34], [3.454, 4.271, 7.829], [1.775, 0.024, 13.428], [7.463, 6.754, 8.351], [5.225, 3.111, 11.843], [8.157, 0.911, 12.318], [3.888, 0.28, 6.345], [4.923, 3.544, 5.767], [3.243, 8.657, 9.235], [9.679, 10.195, 7.622], [-0.296, 8.986, 17.869], [1.684, 2.276, 20.327], [9.459, 2.268, 20.522], [3.089, 7.517, 20.818], [1.717, 0.519, 22.278], [6.968, 0.519, 22.279], [9.416, 4.011, 16.77], [9.721, 7.358, 14.918], [9.452, 5.764, 20.526], [6.962, 4.018, 22.293], [3.396, 5.762, 16.785], [8.371, 2.144, 16.8], [3.413, 1.243, 11.697], [10.258, 4.728, 12.287], [8.335, 4.014, 20.818], [1.712, 4.016, 22.288], [-0.722, 0.513, 22.337], [0.726, 0.656, 17.501], [1.676, 5.762, 20.33], [5.89, 3.907, 17.695], [6.926, 5.762, 20.332], [6.812, 5.674, 18.19], [6.935, 2.278, 20.332], [9.459, 9.262, 20.519], [8.262, 3.989, 18.687], [2.961, 7.651, 18.722], [0.426, 2.267, 21.91], [6.965, 7.515, 22.283], [4.055, 7.21, 14.6], [4.524, 7.522, 22.347], [3.787, 7.712, 16.524], [9.293, 0.179, 17.046], [0.706, 3.095, 16.852], [0.019, 5.656, 17.548], [3.088, 4.018, 20.817], [5.677, 2.27, 21.914], [4.205, 9.267, 20.526], [8.016, 9.127, 16.562], [8.161, 0.447, 18.707], [1.552, 7.617, 16.83], [8.05, 7.491, 18.648], [2.73, 4.059, 18.735], [5.732, 0.646, 17.953], [-0.726, 7.516, 22.342], [10.253, 6.6, 13.209], [4.528, 0.518, 22.34], [8.34, 7.513, 20.815], [4.521, 4.018, 22.346], [6.649, 9.053, 18.048], [3.094, 0.52, 20.814], [1.713, 7.515, 22.285], [5.672, 5.767, 21.918], [4.21, 2.271, 20.525], [6.921, 2.283, 18.242], [4.202, 5.77, 20.531], [1.691, 9.335, 18.125], [1.683, 9.266, 20.329], [1.96, 5.888, 18.101], [9.529, 7.329, 16.881], [2.863, 0.462, 18.793], [0.425, 9.263, 21.91], [3.668, 1.321, 14.378], [6.935, 9.266, 20.33], [2.003, 2.266, 18.205], [-0.729, 4.014, 22.344], [8.345, 0.514, 20.812], [5.675, 9.267, 21.912], [3.28, 2.034, 16.713], [5.347, 9.154, 16.347], [0.421, 5.762, 21.914], [6.285, 1.172, 15.198], [4.681, 0.583, 16.189], [5.566, 7.252, 17.848], [1.558, 1.013, 15.393], [8.088, 5.778, 16.674], [9.123, 3.835, 14.863], [6.732, 9.105, 14.477], [1.919, 4.069, 12.476], [4.309, 3.945, 16.068], [1.082, 6.124, 9.46], [-0.719, 0.604, 15.082], [8.129, 1.964, 14.401], [2.86, 9.761, 16.366], [1.747, 6.126, 13.592], [-0.316, -0.269, 12.836], [1.572, 1.625, 10.006]]}, "notes_on_the_results": {"known_limit": "Where our DFT code holds a lanthanide's 4f shell in the core, it uses pslibrary's PAW files with an added f projector. That projector was set by agreement with VASP, so a repeat in VASP isn't wholly independent. "}, "run_times": ["melt and quench of 2 cells with the learned potential PET-MAD, 64 runs (158 atoms): 2,491 to 6,196 s each on 4 vCPUs (AMD EPYC, Intel Xeon).", "r²SCAN relaxation in our DFT code, 127 runs (158 atoms): 100 to 1,220 s each on 16 vCPUs (AMD EPYC, Intel Xeon).", "HSE06 single point in our DFT code, 4 runs (158 atoms): 748 to 918 s each on 16 vCPUs (Intel Xeon)."]}